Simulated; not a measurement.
{"formula": "La3YSc4O12", "space_group": "Pm", "property": "relaxed structure and formation energy", "method": {"name": "r²SCAN", "program": "dft", "known_error": "On oxides and halides in our tests, it missed measured formation enthalpies by 0.07 eV per atom and volumes by 1% on average. Its competing phases and elements may have used any of our builds. Put on one zero, their energies agreed within 0.13 meV per atom in nine of ten, but about one magnetic run in fifty ended in another state."}, "notes": ["A learned potential took the relaxation's first steps, and DFT finished it. No distortion of lower symmetry was looked for, except any that an order of spins or orbitals brings, so the crystal may be unstable against one.", "The hull is built from a list of measured and predicted phases of these elements, in the same method. Most of those were relaxed by a learned potential and then loosely by DFT, which in a few left the potential's cell as it was.", "In our tests the cohesive energies of 22 transition metals missed by 0.4 eV per atom on average, and a compound carries its elements' errors in proportion.", "A label such as La1 counts that element's sites, in the structure's order.", "Our list of phases has no other structure of this formula, so none was compared.", "The relaxed crystal is itself among the listed phases, one from the Materials Project.", "The gap in r²SCAN is typically 20 to 30% too narrow, by our tests."], "values": {"formation_energy_eV_per_atom": -3.829, "energy_above_hull_meV_per_atom": 13, "cohesive_energy_eV_per_atom": 7.13, "band_gap_eV": 4.6, "gap_is_direct": true, "least_direct_gap_eV": 4.6, "density_g_per_cm3": 5.57, "volume_Å3_per_atom": 13.07, "magnetic_order": "none", "dimensions_of_bonding": 3, "is_polar": true, "nearest_neighbours_Å": {"Sc–O": 2.08, "Y–O": 2.26, "La–O": 2.36}, "neighbours": {"La1 and La2": "8 O at 2.36 to 2.93 Å [2 more O at 3.31 to 3.40 Å]", "La3": "8 O at 2.37 to 2.81 Å [2 more O at 3.37 to 3.45 Å]", "Y": "8 O (6 at 2.26 to 2.56 and 2 at 2.87 Å)", "Sc1 and Sc2": "6 O at 2.08 to 2.13 Å [ScO₆ octahedron, angles 85 to 94°]", "O1 and O2": "2 Sc at 2.12 to 2.13 Å (148 to 149° apart) and 2 La at 2.36 to 2.52 Å", "O3 and O4": "2 Sc at 2.09 to 2.11 Å, 1 Y at 2.26 to 2.33 Å and 1 La at 2.37 to 2.55 Å", "O5": "2 Sc at 2.08 and 2.12 Å (147° apart), 2 La at 2.39 and 2.65 Å and 1 Y at 2.87 Å", "O6": "2 Sc at 2.08 and 2.10 Å (146° apart) and 3 La (1 at 2.39, 1 at 2.76 and 1 at 2.81 Å)", "O7": "2 Sc at 2.09 and 2.10 Å (150° apart), 2 La at 2.41 and 2.93 Å and 1 Y at 2.56 Å", "O8": "2 Sc at 2.12 and 2.13 Å, 1 Y at 2.31 Å and 2 La at 2.69 and 2.91 Å"}, "shortest_distances_of_other_pairs_Å": {"Y–Sc": 3.25, "La–Sc": 3.28, "La–Y": 3.87, "La–La": 3.9, "Sc–Sc": 3.95}, "lowest_mixture_of_other_formulas": [{"formula": "LaScO3", "space_group": "Pnma", "share_of_atoms": 0.75, "formation_energy_eV_per_atom": -3.833, "structure_is_from": "the Materials Project"}, {"formula": "Y3ScO6", "space_group": "R-3", "share_of_atoms": 0.167, "formation_energy_eV_per_atom": -3.873, "structure_is_by_analogy": true}, {"formula": "Sc2O3", "space_group": "Ia-3", "share_of_atoms": 0.083, "formation_energy_eV_per_atom": -3.857, "structure_is_from": "the Materials Project"}], "energy_above_that_mixture_meV_per_atom": 13}, "structure": {"cell": {"a": 5.615, "b": 8.053, "c": 5.783, "beta": 90.09}, "sites": [["La", "1a", 0, 0, 0], ["La", "1a", 0.4758, 0, 0.4926], ["La", "1b", 0.4996, 0.5, 0.5888], ["Y", "1b", 0.9705, 0.5, 0.101], ["Sc", "2c", 0.4875, 0.2546, 0.0416], ["Sc", "2c", 0.9912, 0.2534, 0.5444], ["O", "1a", 0.5857, 0, 0.07], ["O", "1a", 0.8922, 0, 0.5778], ["O", "1b", 0.0897, 0.5, 0.4876], ["O", "1b", 0.3607, 0.5, 0.008], ["O", "2c", 0.1942, 0.1965, 0.2468], ["O", "2c", 0.2945, 0.2012, 0.7395], ["O", "2c", 0.6984, 0.308, 0.3333], ["O", "2c", 0.7962, 0.3144, 0.8484]], "relaxed_in": "r²SCAN", "before_relaxation": {"source": "a calculated one from the Materials Project", "space_group": "Pm", "cell": {"a": 5.67, "b": 8.135, "c": 5.833, "beta": 90.25}, "sites": [["La", "1a", 0, 0, 0], ["La", "1a", 0.4747, 0, 0.4985], ["La", "1b", 0.5, 0.5, 0.5919], ["Y", "1b", 0.9748, 0.5, 0.099], ["Sc", "2c", 0.4875, 0.2531, 0.0462], ["Sc", "2c", 0.9892, 0.2525, 0.5454], ["O", "1a", 0.5884, 0, 0.0804], ["O", "1a", 0.8857, 0, 0.5821], ["O", "1b", 0.0886, 0.5, 0.4945], ["O", "1b", 0.3639, 0.5, 0.0106], ["O", "2c", 0.1897, 0.1973, 0.2481], ["O", "2c", 0.2893, 0.1963, 0.7461], ["O", "2c", 0.6926, 0.3074, 0.3412], ["O", "2c", 0.7947, 0.313, 0.8528]]}}, "notes_on_the_results": {"notes": ["Through its 8 O, La1 shares faces with 2 Sc, edges with 2 La, 2 Y and 4 Sc, and corners with 6 La and 2 Sc. Through its 8 O, La2 shares faces with 2 Sc, edges with 4 La and 4 Sc, and corners with 2 La, 4 Y and 2 Sc. Through its 8 O, La3 shares faces with 2 Sc, edges with 2 La, 2 Y and 4 Sc, and corners with 4 La, 2 Y and 2 Sc. Through its 8 O, Y shares faces with 2 Sc, edges with 4 La and 4 Sc, and corners with 6 La and 2 Sc. Through its 6 O, Sc1 shares faces with 2 La, edges with 2 La and 2 Y, and corners with 2 La and 6 Sc (Sc–O–Sc 139 to 150°). Through its 6 O, Sc2 shares faces with 1 La and 1 Y, edges with 4 La, and corners with 1 La, 1 Y and 6 Sc (Sc–O–Sc 144 to 150°).", "The formation energy is relative to double hcp La, hcp Y (ferromagnetic in r²SCAN, unlike the real metal; the moments lower that metal by about 40 meV per Y atom), hcp Sc (ferromagnetic in r²SCAN, unlike the real metal; the moments lower that metal by about 40 meV per Sc atom) and O₂ molecules.", "No moments survive from a start with parallel spins.", "The band gap is direct, at Γ."]}, "run_times": {"relaxation_and_ground_state": ["The learned potential PET-MAD, first guess at the structure, which DFT may not use (20 atoms): 25 s on 4 vCPUs (Intel Xeon).", "r²SCAN single point, 2 runs (20 atoms): 28 s (36 k-points, spin-polarised) and 62 s (150 k-points) on 4 vCPUs (Intel Xeon).", "r²SCAN relaxation (20 atoms, 36 k-points, 5 steps): 28 s on 4 vCPUs (Intel Xeon 6975P-C).", "r²SCAN single point with band energies, 3 runs (20 atoms, 36 k-points): from 15 s (bands at 30 k-points) to 55 s (bands at 98 k-points) on 4 vCPUs, summing to 94 s.", "Together these used 16 vCPU-minutes."]}}